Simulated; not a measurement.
{"formula": "Ca8InGa2", "space_group": "C2/m", "property": "plasma frequency and Fermi velocity", "method": {"name": "r²SCAN", "program": "The DFT code and BoltzTraP2 26.3.1", "known_error": "In our tests on 28 metals, its plasma frequencies missed the measured ones by 13% in the median and were mostly too high, most of all in the magnets Fe and FeSn, at 1.7 and 2.6 times the measured."}, "notes": ["BoltzTraP2 interpolated the bands from 165 irreducible k-points. The sums over the Fermi surface are at 300 K, without spin–orbit coupling. The plasma frequency is Drude's, unscreened. All electrons are taken to have one mean free path λ, which isn't calculated. Correlations that make electrons heavier are left out.", "These are the figures of the magnetic order that is given, and can change much with that order."], "caution": "The crystal's structure or ground state is in some doubt; see the notes after the results.", "values": {"plasma_frequency_eV": 1.7, "rms_fermi_velocity_1e5_m_per_s": 3.6, "resistivity_times_mean_free_path_1e-16_ohm_m2": 64.2, "lowest_plasma_frequency_eV": 1.1, "highest_plasma_frequency_eV": 2.21, "resistivity_times_mean_free_path_along_best_axis_1e-16_ohm_m2": 38.5, "resistivity_times_mean_free_path_along_worst_axis_1e-16_ohm_m2": 147, "spin_polarisation_of_current_percent": 53}, "structure": {"cell": {"a": 18.627, "b": 5.333, "c": 7.532, "beta": 111.07}, "sites": [["Ca", "4i", 0.0997, 0, 0.4593], ["Ca", "4i", 0.1726, 0, 0.9598], ["Ca", "4i", 0.3033, 0, 0.6964], ["Ca", "4i", 0.4701, 0, 0.2176], ["In", "2a", 0, 0, 0], ["Ga", "4i", 0.3205, 0, 0.3082]], "relaxed_in": "r²SCAN", "starting_structure": "a calculated one from the Alexandria database"}, "ground_state": {"method": "r²SCAN", "program": "dft", "energy_above_hull_meV_per_atom": 8, "magnetic_order": "ferromagnetic", "kind_of_order_is_decided_in_this_method": false}, "notes_on_the_results": {"notes": ["The plasma frequency is 2.21 eV along c, 1.59 along b and 1.10 normal to the bc plane, with a root mean square of 1.70.", "The resistivity times λ is 38.5 × 10⁻¹⁶ Ω m² along c, 71.5 along b and 147 normal to the bc plane, with a harmonic mean of 64.2.", "The mean plasma frequency is 1.48 eV for the majority spin and 0.82 eV for the minority spin, which add in squares. In these sums the two spins have 0.20 and 0.07 states per eV and atom, with root-mean-square velocities of 3.62 and 3.55 × 10⁵ m/s. With one relaxation time, the current's spin polarisation is 53%, in favour of the majority spin.", "The remaining notes are on the crystal's structure and ground state.", "The magnetic order is undecided, since no order with opposed spins was tried. DFT often gives a metal weak moments that the real one lacks, so this one's may not be real."]}, "run_times": {"this_property": ["r²SCAN single point with band energies, 3 runs (11 atoms, 315 k-points, spin-polarised): from 48 s (bands at 70 k-points) to 84 s (bands at 320 k-points) on 16 vCPUs (AMD EPYC), summing to 3.2 min.", "BoltzTraP2, band interpolation and Boltzmann transport, 2 runs (11 atoms, 11 bands): 4 s (70 irreducible k-points) and 5 s (165 irreducible k-points) on 4 vCPUs (AMD EPYC).", "Together these used 52 vCPU-minutes."]}}